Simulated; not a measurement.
{"formula": "Na2CoAgH6", "space_group": "P-3m1", "property": "Bader charges", "method": {"name": "r²SCAN, with Bader's analysis of the density", "program": "our DFT code", "known_error": "In our tests on over 100 crystals, our DFT code's and VASP's mean charges of an element differed by 0.01 e in the median, and by about 0.3 e at most, in perchlorates, where our DFT code's match a calculation with all the electrons."}, "notes": ["A Bader charge is not an oxidation state: in a salt it's usually smaller, and in an alloy it also counts how the atoms share the space.", "Our own script averages the atoms' charges, and gives any maximum of the density on a bond between two like atoms of a non-metal or metalloid to those atoms.", "The remaining notes are on the crystal's structure and ground state.", "The gap in r²SCAN is typically 20 to 30% too narrow, by our tests.", "r²SCAN puts the magnetic metals Cr, Fe and Co too low in energy beside many of their compounds, so this crystal's energy above the hull may be too high."], "structure": {"cell": {"a": 5.038, "c": 5.09}, "sites": [["Na", "2d", "1/3", "2/3", 0.1636], ["Co", "1a", 0, 0, 0], ["Ag", "1b", 0, 0, 0.5], ["H", "6i", 0.1463, 0.8537, 0.8293]], "relaxed_in": "r²SCAN", "starting_structure": "a calculated one from the Alexandria database"}, "values": {"mean_charges_e": {"Na": 0.86, "Co": 0.35, "Ag": 0.21, "H": -0.38}, "mean_basin_volumes_Å3": {"Na": 9.9, "Co": 10.8, "Ag": 28.1, "H": 8.9}}, "ground_state": {"method": "r²SCAN", "program": "our DFT code", "energy_above_hull_meV_per_atom": 32, "magnetic_order": "none"}, "run_times": {"this_property": ["Our DFT code, r²SCAN single point with Bader charges (10 atoms, 486 k-points): 14 s on 4 vCPUs (Intel Xeon)."]}}